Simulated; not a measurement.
{"formula": "Y5Cu", "space_group": "P4/mmm", "property": "Bader charges", "method": {"name": "r²SCAN, with Bader's analysis of the density", "program": "our DFT code", "known_error": "In our tests on over 100 crystals, our DFT code's and VASP's mean charges of an element differed by 0.01 e in the median, and by about 0.3 e at most, in perchlorates, where our DFT code's match a calculation with all the electrons."}, "notes": ["Sites are numbered by element in the order of the structure's list, and are given only where an element's atoms differ by 0.05 e or more.", "A Bader charge is not an oxidation state: in a salt it's usually smaller, and in an alloy it also counts how the atoms share the space.", "Our own script averages the atoms' charges, and gives any maximum of the density on a bond between two like atoms of a non-metal or metalloid to those atoms.", "The remaining notes are on the crystal's structure and ground state.", "r²SCAN can give a metal moments that are too large, or that the real one lacks, and can choose the wrong order."], "caution": "Some of these results are doubtful; see the notes after them.", "values": {"mean_charges_e": null}, "structure": {"cell": {"a": 3.553, "c": 13.918}, "sites": [["Y", "1a", 0, 0, 0], ["Y", "2g", 0, 0, 0.38], ["Y", "2h", 0.5, 0.5, 0.1869], ["Cu", "1d", 0.5, 0.5, 0.5]], "relaxed_in": "r²SCAN", "starting_structure": "a calculated one from the Alexandria database"}, "ground_state": {"method": "r²SCAN", "program": "our DFT code", "energy_above_hull_meV_per_atom": 59, "magnetic_order": "antiferromagnetic"}, "notes_on_the_results": {"notes": ["A run for this analysis departs from the ground state's: a moment differs by 0.29 μB. So one of the two isn't converged, or they are in different states. For that reason its figures, which follow, don't count as the crystal's values.", "Bader charges, in e, as each element's mean: Y +0.46 and Cu −1.80.", "The density has maxima away from the nuclei, whose 0.49 electrons per formula unit belong to no atom.", "Where an element's atoms differ, their charges by site are: Y1 +0.17, Y2 +0.91 and Y3 +0.15.", "The atoms' regions have mean volumes, in Å³, of: Y 28.4 and Cu 28.6. They leave out 3% of the cell, where the density is under 0.001 electrons per bohr³ or belongs to no atom.", "The remaining notes are on the crystal's structure and ground state.", "In its magnetic order, a distortion shifts atoms by up to 0.01 Å, which is averaged out in the structure that is given."]}, "run_times": {"this_property": ["Our DFT code, r²SCAN single point with Bader charges, 2 runs (12 atoms, 256 k-points, spin-polarised): 4.2 to 5.3 min each on 16 vCPUs (AMD EPYC)."]}}